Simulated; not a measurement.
{"material": "amorphous SiO₂/largely crystalline HfO₂ with an oxide layer of 50% Ag and 50% Ba", "family": "dipole layers between amorphous silica and largely crystalline hafnia", "design": {"dopant": "Ag", "codopant": "Ba", "share": 50}, "added_cations_1e14_per_cm2": {"Ag": 3.63, "Ba": 3.63}, "method": "Learned potentials made this structure. NEP89 quenched the two films, and PET-MAD relaxed them, and then, with every mass set to 25 u, melted the middle of the stack at 5000 K, held it at 3200 K for 4.5 ps, cooled it to 1400 K in 9 ps and then to 100 K, and relaxed it. r²SCAN at 500 eV (PAW, Γ point, dipole correction) then relaxed it for up to 12 steps, towards 0.12 eV/Å. Atoms tagged 0 stayed where the potentials put them, and those tagged 2 moved as one body. The undoped stacks' and crystalline oxides' values were calculated beforehand in the DFT code, with the same PAW files. A threshold shift is the vacuum step of a blank, which is the same stack with a layer of HfO₂, less this stack's.", "check_against_measurements": "This method missed its check: for six elements, differences between mean shifts were 0.32 V off, where 0.25 was allowed and predicting no change gives 0.44. That supports a large change's direction, and not its size. The other quantities are unchecked. No measured shift was compared for Ag. No measured shift was compared for Ba.", "limits": "There is no silicon channel, gate metal or fixed charge, and the layer was put at the interface by hand. The potentials have no explicit long-range electrostatics. PET-MAD's energies favour large dipoles more than r²SCAN's do, so it probably exaggerates differences between layers. The slab's free faces can set its gap. The melt's height is fixed by an assumed volume for each oxide, which the added thickness mostly repeats.", "note": "This is one small glass. Its step scatters from glass to glass by 0.6 to 1.2 V, depending on the layer, so only the mean of many is a prediction. A state's shares are as the DFT code divides it among the atoms, and another division would give other shares.", "zero_of_the_shifts": "The blank only adds HfO₂ to HfO₂, which should shift nothing, yet its vacuum step lies 0.26 ± 0.05 V from that of the stack with no layer, for an unknown cause. So the zero of these shifts is unsure by about that much, and those from the blank were mostly more negative than the measured ones.", "threshold_shift_of_all_cells_V": {"mean": -1.157, "standard_error": 0.089, "cells": 121, "mean_from_the_stack_with_no_layer": -0.899}, "r2SCAN": {"vacuum_step_hafnia_less_silica_eV": -0.523, "slab_gap_eV": 2.794, "highest_filled_state_shares": {"O": 0.37, "Si": 0.01, "Hf": 0.02, "Ag": 0.59, "Ba": 0.01}, "lowest_empty_state_shares": {"O": 0.49, "Si": 0.04, "Hf": 0.08, "Ag": 0.29, "Ba": 0.1}, "threshold_shift_V": -0.251, "largest_force_left_eV_per_angstrom": 0.109, "dopants": {"Ag": {"effective_coordination_number": 2.85, "oxygen_bond_angstrom": 2.244, "share_of_its_oxygens_on_Si": 0.58, "share_of_its_oxygens_on_Hf": 0.42}, "Ba": {"effective_coordination_number": 4.46, "oxygen_bond_angstrom": 2.684, "share_of_its_oxygens_on_Si": 0.71, "share_of_its_oxygens_on_Hf": 0.29}}, "Si_O_Si_bridges": 44, "oxygens_on_one_Si": 8, "O_O_bonds": 0}, "structure_from_the_learned_potentials": {"cell_angstrom": [10.5, 10.5, 29.0], "elements": "O O O O O O Si O O O O Si O Si O O O O O O Si Si O O O Si O O Si Si O O Si O O O Si Si O O O Si O Si O Si O O O O O Si Si Si O O Si Si O Si O Si O Si O O O Si O O O Si O O O Hf O O O Hf Hf Hf O O O Hf Hf O O O O O O O O O O O Hf O O Hf O Hf O Hf O O Hf Hf O O Hf O O Hf Hf Hf O O O O O Hf Hf Hf O O O O O O Hf O O O Hf Hf O O Hf Hf O O Ag Ba Ba O O Ba Ag O Ag Ba O Ag O O", "tags": "10001101011011010100010001101011110100110100101110011000110110110010001012112222121121221212222111111221211221212112211222212111121221121112221211111111111111", "positions_angstrom": [[0.129, 5.419, 12.803], [0.661, 9.747, 8.129], [6.392, 0.08, 5.864], [7.056, 6.276, 7.754], [9.347, 1.813, 11.869], [6.599, 4.418, 9.681], [3.548, 4.322, 8.376], [2.538, 9.815, 13.427], [1.014, 5.761, 5.506], [1.695, 9.36, 10.792], [8.747, 7.25, 12.861], [2.032, 4.522, 5.805], [4.414, 7.526, 10.945], [7.768, 9.017, 9.516], [0.21, 8.219, 6.011], [8.678, 2.165, 9.417], [8.786, 9.761, 6.854], [3.573, 5.495, 9.457], [6.623, 9.384, 8.278], [3.448, 2.837, 9.023], [7.683, 5.137, 8.684], [5.678, 8.33, 11.593], [4.848, 4.446, 7.406], [6.923, 8.059, 5.928], [3.56, 4.6, 5.153], [9.889, 6.774, 9.33], [4.83, 4.917, 11.619], [0.083, 6.417, 7.917], [1.489, 10.249, 9.449], [8.781, 2.547, 7.878], [7.315, 5.063, 12.219], [2.526, 5.937, 11.883], [1.373, 9.368, 12.45], [5.48, 9.858, 11.942], [0.452, 0.403, 5.75], [0.03, 10.275, 12.676], [10.4, 6.648, 6.307], [6.131, 1.59, 6.431], [0.496, 6.646, 10.472], [7.392, 5.967, 14.703], [1.228, 3.154, 5.356], [1.032, 5.399, 11.418], [7.602, 1.926, 6.99], [0.953, 1.858, 6.317], [9.092, 8.18, 9.095], [5.069, 4.354, 5.8], [8.74, 5.733, 9.733], [6.914, 8.137, 10.533], [6.041, 2.672, 11.689], [2.431, 1.623, 6.926], [10.278, 2.245, 7.371], [10.166, 1.281, 13.219], [9.429, 1.144, 10.417], [3.51, 1.493, 8.118], [5.62, 2.829, 5.479], [5.017, 1.381, 7.585], [7.377, 6.41, 13.147], [6.279, 4.19, 11.294], [8.871, 6.285, 5.821], [3.843, 6.026, 10.968], [0.514, 0.963, 9.984], [7.275, 6.494, 6.162], [6.135, 7.439, 12.902], [10.213, 6.862, 13.463], [2.263, 4.556, 7.417], [8.531, 4.134, 7.746], [8.439, 10.332, 10.231], [10.399, 9.663, 6.683], [6.222, 5.468, 5.407], [3.064, 0.186, 8.928], [0.866, 7.902, 12.974], [7.186, 9.444, 6.743], [3.953, 1.123, 16.357], [4.002, 10.253, 23.835], [5.745, 1.38, 18.113], [9.344, 7.938, 19.618], [9.239, 2.607, 21.833], [7.499, 7.813, 23.789], [7.504, 10.256, 23.838], [5.75, 3.854, 23.417], [5.88, 2.69, 19.753], [7.501, 1.196, 22.312], [7.355, 9.166, 19.476], [7.19, 9.898, 16.432], [4.0, 2.56, 23.784], [7.747, 0.102, 18.114], [4.005, 6.44, 22.311], [9.252, 0.076, 22.024], [2.569, 6.796, 17.942], [3.999, 5.004, 23.843], [2.123, 9.558, 17.948], [2.245, 2.6, 21.832], [0.505, 5.0, 23.847], [9.247, 7.854, 21.832], [5.754, 0.077, 22.02], [5.802, 6.637, 18.193], [9.118, 1.35, 14.413], [8.897, 6.756, 18.094], [2.047, 2.92, 19.819], [7.525, 6.701, 20.239], [7.5, 4.008, 20.12], [5.754, 9.106, 23.41], [5.748, 2.604, 21.829], [5.108, 2.8, 16.577], [7.5, 5.005, 23.847], [0.495, 0.17, 18.656], [8.747, 3.978, 17.881], [0.495, 2.558, 23.788], [9.249, 3.855, 23.422], [7.533, 5.377, 18.6], [5.753, 5.325, 22.027], [4.035, 1.453, 20.116], [7.502, 6.444, 22.317], [3.7, 4.001, 19.454], [4.287, 9.212, 19.27], [2.255, 9.102, 23.41], [0.505, 6.438, 22.315], [5.773, 7.966, 19.758], [2.074, 1.614, 18.28], [2.261, 7.849, 21.825], [7.494, 2.562, 23.79], [4.009, 7.811, 23.783], [9.253, 5.328, 22.035], [2.193, 7.921, 19.61], [4.001, 1.191, 22.31], [4.071, 5.526, 18.248], [0.55, 6.789, 20.124], [0.599, 9.239, 20.022], [3.925, 4.52, 16.442], [0.51, 7.808, 23.782], [6.457, 2.762, 15.291], [2.253, 5.322, 22.025], [9.252, 9.107, 23.415], [0.431, 1.448, 20.243], [1.005, 2.138, 13.537], [0.503, 10.249, 23.84], [9.235, 2.905, 19.578], [3.752, 0.417, 18.307], [3.979, 6.723, 20.166], [2.25, 0.074, 22.021], [0.501, 1.19, 22.314], [2.251, 3.854, 23.417], [9.366, 1.413, 18.13], [5.754, 7.853, 21.825], [5.488, 5.466, 15.364], [1.908, 8.052, 15.631], [9.037, 3.815, 15.282], [7.481, 1.447, 20.071], [9.496, 9.397, 18.084], [6.748, 0.451, 14.05], [8.308, 7.92, 16.077], [10.253, 6.798, 15.061], [2.381, 1.333, 14.957], [2.899, 2.527, 11.786], [1.193, 3.967, 10.794], [5.986, 0.912, 10.359], [0.449, 3.955, 19.621], [5.889, 4.013, 18.115]]}, "structure_after_r2SCAN": {"cell_angstrom": [10.5, 10.5, 29.0], "elements": "O O O O O O Si O O O O Si O Si O O O O O O Si Si O O O Si O O Si Si O O Si O O O Si Si O O O Si O Si O Si O O O O O Si Si Si O O Si Si O Si O Si O Si O O O Si O O O Si O O O Hf O O O Hf Hf Hf O O O Hf Hf O O O O O O O O O O O Hf O O Hf O Hf O Hf O O Hf Hf O O Hf O O Hf Hf Hf O O O O O Hf Hf Hf O O O O O O Hf O O O Hf Hf O O Hf Hf O O Ag Ba Ba O O Ba Ag O Ag Ba O Ag O O", "tags": "10001101011011010100010001101011110100110100101110011000110110110010001012112222121121221212222111111221211221212112211222212111121221121112221211111111111111", "positions_angstrom": [[0.108, 5.408, 12.758], [0.661, 9.747, 8.129], [6.392, 0.08, 5.864], [7.056, 6.276, 7.754], [9.296, 1.764, 11.877], [6.588, 4.414, 9.656], [3.548, 4.322, 8.376], [2.582, 9.758, 13.347], [1.014, 5.761, 5.506], [1.711, 9.321, 10.732], [8.751, 7.265, 12.776], [2.032, 4.522, 5.805], [4.386, 7.517, 10.94], [7.762, 8.999, 9.51], [0.21, 8.219, 6.011], [8.675, 2.15, 9.412], [8.786, 9.761, 6.854], [3.571, 5.494, 9.452], [6.623, 9.384, 8.278], [3.448, 2.837, 9.023], [7.683, 5.137, 8.684], [5.665, 8.321, 11.555], [4.848, 4.446, 7.406], [6.923, 8.059, 5.928], [3.56, 4.6, 5.153], [9.89, 6.77, 9.326], [4.84, 4.911, 11.605], [0.083, 6.417, 7.917], [1.49, 10.254, 9.435], [8.781, 2.547, 7.878], [7.33, 5.079, 12.158], [2.525, 5.873, 11.88], [1.402, 9.341, 12.376], [5.473, 9.857, 11.857], [0.452, 0.403, 5.75], [0.078, 10.262, 12.608], [10.4, 6.648, 6.307], [6.131, 1.59, 6.431], [0.511, 6.636, 10.451], [7.414, 5.955, 14.634], [1.228, 3.154, 5.356], [1.022, 5.369, 11.383], [7.602, 1.926, 6.99], [0.953, 1.858, 6.317], [9.091, 8.172, 9.086], [5.069, 4.354, 5.8], [8.74, 5.731, 9.732], [6.901, 8.098, 10.503], [6.058, 2.668, 11.656], [2.431, 1.623, 6.926], [10.278, 2.245, 7.371], [10.206, 1.253, 13.179], [9.414, 1.124, 10.413], [3.51, 1.493, 8.118], [5.62, 2.829, 5.479], [5.017, 1.381, 7.585], [7.388, 6.421, 13.093], [6.29, 4.19, 11.268], [8.871, 6.285, 5.821], [3.839, 6.011, 10.966], [0.498, 0.945, 9.986], [7.275, 6.494, 6.162], [6.131, 7.442, 12.869], [10.214, 6.875, 13.388], [2.263, 4.556, 7.417], [8.531, 4.134, 7.746], [8.422, 10.313, 10.23], [10.399, 9.663, 6.683], [6.222, 5.468, 5.407], [3.064, 0.186, 8.928], [0.877, 7.879, 12.865], [7.186, 9.444, 6.743], [4.008, 1.05, 16.126], [3.984, 10.231, 23.591], [5.742, 1.374, 17.9], [9.322, 7.91, 19.38], [9.221, 2.584, 21.589], [7.481, 7.791, 23.545], [7.486, 10.233, 23.594], [5.732, 3.832, 23.173], [5.863, 2.688, 19.521], [7.483, 1.173, 22.068], [7.322, 9.145, 19.258], [7.126, 9.921, 16.243], [3.982, 2.538, 23.54], [7.721, 0.1, 17.927], [3.987, 6.418, 22.067], [9.234, 0.054, 21.78], [2.566, 6.744, 17.713], [3.981, 4.981, 23.599], [2.118, 9.515, 17.705], [2.227, 2.578, 21.588], [0.487, 4.978, 23.603], [9.229, 7.832, 21.588], [5.736, 0.055, 21.776], [5.78, 6.617, 17.945], [9.243, 1.286, 14.44], [8.885, 6.728, 17.868], [2.045, 2.87, 19.572], [7.502, 6.675, 19.998], [7.484, 3.989, 19.886], [5.736, 9.083, 23.166], [5.729, 2.581, 21.585], [5.107, 2.768, 16.351], [7.482, 4.982, 23.603], [0.484, 0.135, 18.405], [8.719, 3.95, 17.657], [0.477, 2.536, 23.544], [9.231, 3.832, 23.178], [7.512, 5.363, 18.361], [5.735, 5.302, 21.783], [4.01, 1.417, 19.875], [7.484, 6.421, 22.073], [3.71, 3.957, 19.243], [4.273, 9.18, 19.034], [2.237, 9.08, 23.166], [0.487, 6.415, 22.071], [5.752, 7.934, 19.516], [2.071, 1.578, 18.015], [2.243, 7.827, 21.581], [7.476, 2.539, 23.546], [3.991, 7.788, 23.539], [9.235, 5.306, 21.791], [2.171, 7.88, 19.368], [3.983, 1.169, 22.066], [4.066, 5.481, 18.023], [0.535, 6.757, 19.881], [0.597, 9.214, 19.775], [3.888, 4.458, 16.219], [0.492, 7.786, 23.538], [6.462, 2.762, 15.081], [2.235, 5.3, 21.781], [9.234, 9.084, 23.171], [0.43, 1.416, 19.997], [1.038, 2.143, 13.404], [0.485, 10.227, 23.596], [9.23, 2.884, 19.341], [3.752, 0.38, 18.077], [3.969, 6.684, 19.924], [2.232, 0.052, 21.777], [0.482, 1.168, 22.07], [2.233, 3.831, 23.173], [9.354, 1.394, 17.904], [5.736, 7.83, 21.581], [5.452, 5.434, 15.144], [2.051, 8.002, 15.438], [9.124, 3.834, 15.133], [7.467, 1.426, 19.839], [9.457, 9.381, 17.888], [6.842, 0.479, 13.882], [8.344, 8.01, 15.859], [10.276, 6.838, 14.978], [2.388, 1.325, 14.827], [2.967, 2.594, 11.777], [1.182, 3.95, 10.74], [5.956, 0.93, 10.306], [0.458, 3.911, 19.337], [5.872, 3.999, 17.873]]}, "run_times": ["melt and quench of 2 cells with the learned potential PET-MAD, 64 runs (158 atoms): 1,926 to 5,491 s each on 4 vCPUs (AMD EPYC, Intel Xeon).", "r²SCAN relaxation, 122 runs (158 atoms): 113 to 1,238 s each on 16 vCPUs (AMD EPYC, Intel Xeon).", "HSE06 single point, 3 runs (158 atoms): 436 to 869 s each on 16 vCPUs (AMD EPYC, Intel Xeon)."]}